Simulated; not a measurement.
{"formula": "K2CaRhO4", "space_group": "P2/m", "property": "relaxed structure and formation energy", "method": {"name": "r²SCAN", "program": "dft", "known_error": "On oxides and halides in our tests, it missed measured formation enthalpies by 0.07 eV per atom and volumes by 1% on average. Its competing phases and elements may have used any of our builds. Put on one zero, their energies agreed within 0.13 meV per atom in nine of ten, but about one magnetic run in fifty ended in another state."}, "notes": ["A learned potential took the relaxation's first steps, and DFT finished it. No distortion of lower symmetry was looked for, except any that an order of spins or orbitals brings, so the crystal may be unstable against one.", "The hull is built from a list of measured and predicted phases of these elements, in the same method. Most of those were relaxed by a learned potential and then loosely by DFT, which in a few left the potential's cell as it was.", "In our tests the cohesive energies of 22 transition metals missed by 0.4 eV per atom on average, and a compound carries its elements' errors in proportion.", "The states at the Fermi level are averaged over about 0.1 eV.", "A label such as K1 counts that element's sites, in the structure's order.", "The formation energy is relative to bcc K, fcc Ca, fcc Rh and O₂ molecules.", "Our list of phases has no other structure of this formula, so none was compared.", "Without a U, r²SCAN can turn an insulating oxide or halide with moments into a metal.", "The calculation leaves out spin–orbit coupling, which is strong on Rh, and can change or remove the moments, and with them the order and any gap.", "r²SCAN can give a metal moments that are too large, or that the real one lacks, and can choose the wrong order."], "caution": "Some of these results are doubtful; see the notes after them.", "structure": {"cell": {"a": 5.661, "b": 3.277, "c": 6.299, "beta": 107.69}, "sites": [["K", "1a", 0, 0, 0], ["K", "1e", 0.5, 0.5, 0], ["Ca", "1f", 0, 0.5, 0.5], ["Rh", "1g", 0.5, 0, 0.5], ["O", "2m", 0.2643, 0, 0.6873], ["O", "2n", 0.3069, 0.5, 0.3246]], "relaxed_in": "r²SCAN", "before_relaxation": {"source": "a calculated one from the Alexandria database", "space_group": "P2/m", "cell": {"a": 5.737, "b": 3.335, "c": 6.365, "beta": 107.84}, "sites": [["K", "1a", 0, 0, 0], ["K", "1e", 0.5, 0.5, 0], ["Ca", "1f", 0, 0.5, 0.5], ["Rh", "1g", 0.5, 0, 0.5], ["O", "2m", 0.2624, 0, 0.6873], ["O", "2n", 0.3058, 0.5, 0.324]]}}, "values": {"formation_energy_eV_per_atom": -1.742, "energy_above_hull_meV_per_atom": 31, "cohesive_energy_eV_per_atom": 4.32, "band_gap_eV": 0.0, "states_at_fermi_level_per_eV_per_atom": 0.34, "unenhanced_sommerfeld_coefficient_mJ_per_K2_per_mol_of_atoms": 0.8, "density_g_per_cm3": 4.25, "volume_Å3_per_atom": 13.92, "magnetic_order": "ferromagnetic", "kind_of_order_is_decided_in_this_method": false, "net_moment_μB_per_formula_unit": 1.0, "dimensions_of_bonding": 3, "is_polar": false, "nearest_neighbours_Å": {"Rh–O": 2.03, "Ca–O": 2.29, "K–O": 2.6}, "neighbours": {"K1": "6 O (4 at 2.78 and 2 at 2.81 Å) [KO₆ octahedron, angles 72 to 108°]", "K2": "6 O at 2.60 Å", "Ca": "6 O (4 at 2.29 and 2 at 2.32 Å) [CaO₆ octahedron, angles 77 to 103°]", "Rh": "6 O (2 at 2.03 and 4 at 2.09 Å) [RhO₆ octahedron, angles 77 to 103°]", "O1": "1 Rh at 2.03 Å, 2 Ca at 2.29 Å and 3 K (2 at 2.60 and 1 at 2.81 Å)", "O2": "2 Rh at 2.09 Å (103° apart), 1 Ca at 2.32 Å and 3 K (1 at 2.60 and 2 at 2.78 Å)"}, "shortest_distances_of_other_pairs_Å": {"K–K": 3.27, "Ca–Rh": 3.27, "Ca–Ca": 3.28, "Rh–Rh": 3.28, "K–Ca": 3.54, "K–Rh": 3.54}, "lowest_mixture_of_other_formulas": [{"formula": "K3Rh2O6", "space_group": "R-3", "share_of_atoms": 0.344, "formation_energy_eV_per_atom": -1.263, "structure_is_by_analogy": true}, {"formula": "K4RhO4", "space_group": "C2/m", "share_of_atoms": 0.281, "formation_energy_eV_per_atom": -1.33, "structure_is_by_analogy": true}, {"formula": "CaO", "space_group": "Fm-3m", "share_of_atoms": 0.25, "formation_energy_eV_per_atom": -3.219, "structure_is_from": "the Materials Project"}, {"formula": "KRhO2", "space_group": "R-3m", "share_of_atoms": 0.125, "formation_energy_eV_per_atom": -1.278, "structure_is_by_analogy": true}], "energy_above_that_mixture_meV_per_atom": 31}, "notes_on_the_results": {"notes": ["Through its 6 O, Ca shares edges with 2 Ca and 4 Rh. Through its 6 O, Rh shares edges with 4 Ca and 2 Rh. That count leaves out K.", "The magnetic order is undecided, since the lowest states are too close to rank with confidence."]}, "run_times": {"relaxation_and_ground_state": ["The learned potential PET-MAD, first guess at the structure, which DFT may not use (8 atoms): 8 s on 4 vCPUs (AMD EPYC).", "r²SCAN single point, 8 runs (8 atoms): from 7 s (168 k-points, light settings) to 19 s (168 k-points, spin-polarised, light settings) on 4 vCPUs (Intel Xeon), summing to 1.9 min.", "r²SCAN single point, 13 runs (spin-polarised): from 6 s (16 atoms, 84 k-points, light settings) to 20 s (32 atoms, 200 k-points) on 16 vCPUs, summing to 2.4 min.", "r²SCAN relaxation, 2 runs (spin-polarised, 5 steps): 10 s (8 atoms, 336 k-points) and 41 s (32 atoms, 96 k-points) on 16 vCPUs (Intel Xeon).", "r²SCAN single point with band energies, 3 runs (8 atoms, 800 k-points, spin-polarised): from 19 s (bands at 11 k-points) to 37 s (bands at 525 k-points) on 16 vCPUs (Intel Xeon), summing to 80 s.", "Together these used 81 vCPU-minutes."]}}